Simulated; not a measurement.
{"formula": "PbCdI2Br2", "space_group": "C2/m", "property": "effective masses", "method": {"name": "r²SCAN+rVV10 without spin–orbit coupling or phonons, as the bare bands' conductivity masses, averaged over each edge's carriers at 300 K", "program": "The DFT code and BoltzTraP2 26.3.1", "known_error": "Without spin–orbit coupling, masses in compounds of Tl, Pb, Bi, Po or At can be far off, and in our tests on two lead chalcogenides were about four times the measured ones or more."}, "notes": ["The layers lie in the bc plane.", "A carrier's mass is the harmonic mean over directions.", "The distance to the next band is the least at one k-point, among the states within 0.1 eV of the edge.", "Spin–orbit coupling on its heavy atoms can change the masses markedly.", "Coordinates of k are in the reciprocal axes of the conventional cell.", "The remaining notes are on the crystal's structure and ground state.", "Without spin–orbit coupling, the gap in r²SCAN+rVV10 of a halide of Tl or Pb is typically about 10% too narrow.", "With spin–orbit coupling a gap in r²SCAN+rVV10 is usually too narrow, so it needn't be nearer the real one than the gap without."], "caution": "Some of these results are doubtful; see the notes after them.", "values": {"electron_mass_mₑ": 0.55, "electron_masses_by_direction_mₑ": {"along b": 0.45, "at 18° from the normal to the ab plane": 0.46, "at 18° from a": 0.95}, "electron_mass_within_layers_mₑ": 0.53, "electron_density_of_states_mass_mₑ": 0.82, "effective_density_of_conduction_states_at_300_K_per_cm3": 1.9e+19, "conduction_bottom_at": "Γ", "distance_to_the_next_conduction_band_eV": 0.24, "hole_mass_mₑ": 1.1, "hole_masses_by_direction_mₑ": {"at 6° from c": 0.64, "along b": 1.5, "at 6° from the normal to the bc plane": 1.7}, "hole_mass_within_layers_mₑ": 0.9, "hole_density_of_states_mass_mₑ": 1.6, "effective_density_of_valence_states_at_300_K_per_cm3": 5e+19, "valence_top_at": "near k = (0, 0.07, 0.5)", "distance_to_the_next_valence_band_eV": 0.1}, "structure": {"cell": {"a": 15.12, "b": 4.286, "c": 7.551, "beta": 118.9}, "sites": [["Pb", "2a", 0, 0, 0], ["Cd", "2d", 0, 0.5, 0.5], ["I", "4i", 0.1345, 0, 0.774], ["Br", "4i", 0.3795, 0, 0.6933]], "relaxed_in": "r²SCAN+rVV10", "starting_structure": "a calculated one, made by putting other elements into a structure from the Materials Project or the Crystallography Open Database and relaxing it with the learned potential PET-OMat"}, "ground_state": {"method": "r²SCAN+rVV10", "program": "dft", "energy_above_hull_meV_per_atom": 30, "magnetic_order": "none"}, "notes_on_the_results": {"notes": ["With spin–orbit coupling the conduction bottom is at the zone-boundary point k = (1, 0, 0), so the electrons' masses may differ from these."]}, "run_times": {"this_property": ["r²SCAN+rVV10 single point with band energies, 3 runs (6 atoms, 48 k-points): from 7 s (bands at 22 k-points) to 13 s (bands at 72 k-points) on 4 vCPUs (Intel Xeon), summing to 28 s.", "r²SCAN+rVV10 single point with band energies, 4 runs (6 atoms, 48 k-points): from 10 s (bands at 252 k-points) to 12 s (bands at 320 k-points) on 16 vCPUs (Intel Xeon), summing to 45 s.", "BoltzTraP2, band interpolation and Boltzmann transport (6 atoms, 5 bands, 593 irreducible k-points): 26 s on 4 vCPUs (AMD EPYC).", "Together these used 16 vCPU-minutes."]}}